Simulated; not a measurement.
{"material": "amorphous Ti₀.₉Zr₀.₁O₂ on monolayer MoS₂", "family": "amorphous insulators on monolayer channels", "design": {"channel": "MoS2", "host": "Ti", "guest": "Zr", "share": 0.1, "nitrogen": 0}, "what": "one periodic stack of amorphous Ti₀.₉Zr₀.₁O₂ and monolayer MoS₂, with two interfaces", "formula": "Mo12Ti34Zr4H8O80S24", "method": "A stack is periodic, with one perfect trigonal prismatic sheet of 12 formula units between the two faces of a film of the insulator. The film was melted and quenched alone by the learned potential PET-MAD, with every mass set to 25 u, and four hydrogens on each face, which extra anions balance (two H₂O in an oxide). Restraints kept it within 21 Å, the anions apart, and each hydrogen on an anion near its face. That potential, with D3's dispersion, laid the sheet on the film and set the stack's height. Then r²SCAN+rVV10 relaxed its atoms for up to about eight steps at Γ, and r²SCAN at one other k-point lined up the sheet and the film's middle by the potentials at their atoms. The insulator's edges are medians over 6 cells of the glass alone, which PET-MAD quenched and r²SCAN relaxed. They are from PBE0 with 1/ε∞ of exact exchange, in one snapshot of PET-MAD's zero-point and 300 K vibrations. The sheet is cut from the 2H crystal, as r²SCAN+rVV10 relaxes that. Its edges are the free sheet's in HSE06, each moved as spin–orbit coupling moves r²SCAN's. The code is our DFT code, but for the crystal, the spin–orbit shifts and the glass's ε∞, which are VASP's.", "check_against_measurements": {"summary": "This method failed its check, against 20 barriers for holes by photoemission on MoS₂ and WS₂ of one or more layers. A change of insulator was 1.31 eV off (root mean square), where 0.5 was allowed and predicting no change gives 1.28. The values were 1.0 eV off, and the worst, one each of TiO₂ and ZnO, 2.5 eV. Three changes of channel on silica were 0.95 eV off, against 0.57. Six conduction edges by internal photoemission were from 0.4 eV too low to 1.4 eV too high. These figures are from before hydrogen was tethered to the anions in the melt. The channel's gap, which the barrier for electrons subtracts, is unchecked, as are the density, the permittivity and the bonds.", "properties": {}}, "caveats": ["The barriers rest on the dipoles of the film's faces, which the potential and the assumed amount of hydrogen set, and the standard errors leave that out. The potential feels no long-range field, and nothing keeps a film unpolarised. So a stack's barriers are for the film's middle, between faces whose own can differ by 2 eV. An insulator that is grown on a sheet may meet it quite differently, and its screening of the sheet's gap isn't included.", "A stack has a gap if r²SCAN gives it over 0.3 eV at its one k-point. The others are averaged in, and the mean is unsound if they are the majority.", "By our own rule, a cell is partly crystallised if its cations' strongest Bragg peak is over half a perfect crystal's. Glassy ones have 0.15 to 0.4 of it, and some lie between.", "The hybrid's gaps of these glasses can miss those of real films by about 2 eV either way. Silica's is 9.9 eV against a measured 8.9 (Afanas'ev and Stesmans, 2000).", "The quick quench leaves defects in some films, such as molecules of water, or silicon with under four anions."], "against_photoemission": "This very pair wasn't compared. In the check's TiO₂ on monolayer MoS₂, the barrier for holes is within 0.1 eV of one group's measured value. In the check's TiO₂ on multilayer MoS₂, the barrier for holes is 2.49 eV above one group's measured value. Those two groups' measurements conflict by about 2.5 eV, once the calculated change with thickness is allowed for. This design may miss by another amount.", "this_stack": {"electron_barrier_ev": 0.485, "hole_barrier_ev": 2.262, "r2scan_gap_at_one_k_point_ev": 1.712}, "mean_of_all_stacks": {"electron_barrier_ev": 0.521, "hole_barrier_ev": 2.227, "percent_with_a_gap": 100.0}, "partly_crystallised": false, "strongest_bragg_peak_of_the_cations": 0.315, "closest_pair_across_without_hydrogen": {"atoms": "S–O", "angstrom": 2.87}, "hydrogens_on_no_anion": 0, "oxygens_with_two_or_more_hydrogens": 1, "quench_ps": 15.3, "structure_from_learned_potential": {"lattice_angstrom": [[11.0, 0.0, 0.0], [-5.5, 9.526, 0.0], [0.0, 0.0, 23.037]], "sites_fractional": [["Mo", 0.1634, 0.6876, 0.0627], ["S", 0.8293, 0.3551, 0.9961], ["S", 0.8288, 0.3544, 0.1308], ["Mo", 0.3288, 0.0212, 0.0624], ["S", 0.9959, 0.6872, 0.9955], ["S", 0.9965, 0.6885, 0.1301], ["Mo", 0.1628, 0.188, 0.0624], ["S", 0.8293, 0.8557, 0.9959], ["S", 0.83, 0.8547, 0.1304], ["Mo", 0.329, 0.5201, 0.0626], ["S", 0.9954, 0.1882, 0.9955], ["S", 0.9971, 0.188, 0.1305], ["Mo", 0.4952, 0.8536, 0.0631], ["S", 0.1623, 0.5203, 0.9956], ["S", 0.1633, 0.5215, 0.1305], ["Mo", 0.4947, 0.3552, 0.0618], ["S", 0.1624, 0.0212, 0.9948], ["S", 0.1627, 0.022, 0.13], ["Mo", 0.6628, 0.6874, 0.0628], ["S", 0.3282, 0.3543, 0.9945], ["S", 0.3285, 0.354, 0.1299], ["Mo", 0.8297, 0.0215, 0.0633], ["S", 0.4963, 0.6876, 0.9953], ["S", 0.4958, 0.6871, 0.1303], ["Mo", 0.6621, 0.1879, 0.063], ["S", 0.3297, 0.8543, 0.9952], ["S", 0.329, 0.8549, 0.1303], ["Mo", 0.8286, 0.5208, 0.0632], ["S", 0.4963, 0.188, 0.9948], ["S", 0.4945, 0.1908, 0.1287], ["Mo", 0.9964, 0.8551, 0.0626], ["S", 0.6627, 0.5209, 0.9954], ["S", 0.6613, 0.5204, 0.1302], ["Mo", 0.996, 0.3543, 0.0634], ["S", 0.6618, 0.0201, 0.9961], ["S", 0.6624, 0.021, 0.1304], ["O", 0.8633, 0.3196, 0.5605], ["Ti", 0.8858, 0.5755, 0.7653], ["Ti", 0.719, 0.6155, 0.5564], ["O", 0.1198, 0.0753, 0.7172], ["O", 0.6535, 0.9494, 0.6834], ["O", 0.4873, 0.4784, 0.5675], ["O", 0.0219, 0.674, 0.8241], ["O", 0.2333, 0.6799, 0.6684], ["O", 0.9153, 0.3032, 0.3885], ["O", 0.6467, 0.834, 0.829], ["Ti", 0.1556, 0.5049, 0.7046], ["O", 0.791, 0.6822, 0.7651], ["Ti", 0.1316, 0.7861, 0.3498], ["O", 0.1177, 0.1501, 0.3862], ["O", 0.4847, 0.859, 0.7635], ["Ti", 0.6652, 0.1415, 0.5729], ["Ti", 0.8604, 0.3037, 0.4784], ["O", 0.1973, 0.4343, 0.3791], ["O", 0.3093, 0.6918, 0.8731], ["Ti", 0.4309, 0.7027, 0.8184], ["Ti", 0.8008, 0.8056, 0.826], ["Ti", 0.5951, 0.7436, 0.463], ["O", 0.6674, 0.1344, 0.3689], ["O", 0.0636, 0.3923, 0.4953], ["Ti", 0.2445, 0.3223, 0.3097], ["O", 0.0765, 0.3189, 0.2826], ["O", 0.9876, 0.7176, 0.7062], ["Ti", 0.852, 0.6322, 0.4397], ["O", 0.2876, 0.0313, 0.7966], ["Ti", 0.0648, 0.3568, 0.5794], ["Ti", 0.3572, 0.9992, 0.5482], ["Ti", 0.1315, 0.5932, 0.8316], ["O", 0.8781, 0.434, 0.3088], ["O", 0.5102, 0.6267, 0.3935], ["O", 0.1582, 0.9431, 0.3972], ["O", 0.7001, 0.5012, 0.3758], ["Zr", 0.3647, 0.6489, 0.3388], ["O", 0.4272, 0.6766, 0.4956], ["O", 0.2721, 0.9049, 0.2877], ["Ti", 0.9823, 0.9341, 0.3675], ["O", 0.8086, 0.4221, 0.4447], ["O", 0.2511, 0.4071, 0.7136], ["O", 0.2634, 0.9138, 0.6889], ["Ti", 0.7528, 0.3461, 0.3631], ["O", 0.163, 0.6224, 0.3207], ["Ti", 0.879, 0.8067, 0.6902], ["O", 0.7143, 0.4584, 0.5814], ["Ti", 0.7067, 0.8806, 0.6147], ["Ti", 0.4235, 0.29, 0.5397], ["O", 0.7231, 0.1529, 0.764], ["O", 0.863, 0.0036, 0.3435], ["O", 0.3607, 0.4938, 0.286], ["O", 0.0115, 0.392, 0.652], ["O", 0.4448, 0.2927, 0.7385], ["O", 0.6371, 0.9168, 0.428], ["O", 0.8407, 0.9284, 0.7515], ["Ti", 0.6875, 0.968, 0.7605], ["Ti", 0.3513, 0.3783, 0.7697], ["O", 0.7157, 0.2342, 0.6492], ["O", 0.7698, 0.1787, 0.878], ["Ti", 0.3256, 0.1042, 0.7056], ["Ti", 0.089, 0.0723, 0.6358], ["O", 0.4904, 0.3195, 0.465], ["Ti", 0.4247, 0.609, 0.57], ["O", 0.0193, 0.4297, 0.8683], ["Zr", 0.4276, 0.8725, 0.6773], ["O", 0.0376, 0.8846, 0.6271], ["O", 0.7636, 0.3871, 0.7976], ["Ti", 0.874, 0.3009, 0.8215], ["Ti", 0.1153, 0.7617, 0.6381], ["Ti", 0.8396, 0.4333, 0.6243], ["O", 0.6663, 0.7667, 0.5432], ["O", 0.0147, 0.666, 0.4064], ["O", 0.2454, 0.4988, 0.5877], ["O", 0.4485, 0.5448, 0.8093], ["O", 0.9923, 0.5969, 0.6056], ["O", 0.7458, 0.7064, 0.637], ["O", 0.9651, 0.2062, 0.7916], ["O", 0.274, 0.1034, 0.516], ["O", 0.7421, 0.0294, 0.5724], ["O", 0.4907, 0.9849, 0.5997], ["Zr", 0.4049, 0.1256, 0.2915], ["Zr", 0.2883, 0.1498, 0.4269], ["O", 0.0016, 0.8182, 0.3151], ["O", 0.6822, 0.1581, 0.4907], ["O", 0.7828, 0.6865, 0.884], ["O", 0.3854, 0.3278, 0.3682], ["O", 0.7781, 0.4568, 0.6969], ["O", 0.9145, 0.1428, 0.4582], ["Ti", 0.0416, 0.4263, 0.3286], ["O", 0.4244, 0.1032, 0.379], ["O", 0.0146, 0.4841, 0.7586], ["O", 0.3726, 0.825, 0.3803], ["O", 0.8816, 0.6772, 0.5164], ["O", 0.513, 0.2028, 0.5636], ["Ti", 0.6618, 0.261, 0.724], ["O", 0.2525, 0.3034, 0.4778], ["O", 0.9744, 0.9614, 0.8443], ["O", 0.6464, 0.5913, 0.4726], ["Ti", 0.5384, 0.4695, 0.4083], ["O", 0.8849, 0.9698, 0.6475], ["O", 0.2226, 0.2355, 0.8153], ["O", 0.2185, 0.8362, 0.5717], ["O", 0.5022, 0.0693, 0.234], ["Ti", 0.4954, 0.987, 0.412], ["O", 0.289, 0.1464, 0.6322], ["O", 0.4939, 0.7421, 0.6276], ["O", 0.2659, 0.6152, 0.7733], ["O", 0.465, 0.7835, 0.2762], ["O", 0.8608, 0.8053, 0.4171], ["O", 0.4069, 0.9629, 0.4799], ["O", 0.6074, 0.3027, 0.301], ["O", 0.2757, 0.1949, 0.2689], ["O", 0.0765, 0.2022, 0.589], ["Ti", 0.7988, 0.0778, 0.3942], ["Ti", 0.0424, 0.1008, 0.7898], ["Ti", 0.1126, 0.2965, 0.4396], ["O", 0.4951, 0.1, 0.7081], ["H", 0.6446, 0.3845, 0.2766], ["H", 0.6029, 0.124, 0.232], ["H", 0.4901, 0.76, 0.2396], ["H", 0.3313, 0.8688, 0.273], ["H", 0.2745, 0.0975, 0.8205], ["H", 0.8147, 0.1771, 0.9136], ["H", 0.8549, 0.6641, 0.8933], ["H", 0.2101, 0.938, 0.8041]]}, "structure_after_r2scan": {"lattice_angstrom": [[11.0, 0.0, 0.0], [-5.5, 9.526, 0.0], [0.0, 0.0, 23.037]], "sites_fractional": [["Mo", 0.1444, 0.7145, 0.0628], ["S", 0.8108, 0.3813, 0.9943], ["S", 0.8095, 0.3805, 0.1304], ["Mo", 0.3105, 0.0478, 0.0622], ["S", 0.9783, 0.7142, 0.995], ["S", 0.9769, 0.7146, 0.1301], ["Mo", 0.1444, 0.2146, 0.062], ["S", 0.811, 0.8815, 0.9939], ["S", 0.8112, 0.8817, 0.1299], ["Mo", 0.3102, 0.5475, 0.0624], ["S", 0.9781, 0.2158, 0.9945], ["S", 0.9774, 0.214, 0.1299], ["Mo", 0.477, 0.8809, 0.0623], ["S", 0.1438, 0.5482, 0.9951], ["S", 0.144, 0.5475, 0.1308], ["Mo", 0.4765, 0.3818, 0.0616], ["S", 0.1442, 0.0478, 0.9941], ["S", 0.1439, 0.0479, 0.13], ["Mo", 0.6448, 0.7149, 0.0621], ["S", 0.31, 0.3818, 0.9939], ["S", 0.3103, 0.3808, 0.13], ["Mo", 0.811, 0.0476, 0.0617], ["S", 0.4776, 0.7143, 0.9946], ["S", 0.4779, 0.7143, 0.1299], ["Mo", 0.6436, 0.2147, 0.062], ["S", 0.3104, 0.8807, 0.9945], ["S", 0.3107, 0.8813, 0.1303], ["Mo", 0.8102, 0.5473, 0.0623], ["S", 0.4768, 0.2144, 0.9939], ["S", 0.4768, 0.217, 0.1289], ["Mo", 0.9774, 0.8815, 0.062], ["S", 0.6436, 0.5475, 0.9945], ["S", 0.6433, 0.5476, 0.1299], ["Mo", 0.9771, 0.3815, 0.0626], ["S", 0.6424, 0.0468, 0.9945], ["S", 0.6457, 0.0478, 0.1289], ["O", 0.8602, 0.3045, 0.5625], ["Ti", 0.8908, 0.5664, 0.7675], ["Ti", 0.7238, 0.6117, 0.5573], ["O", 0.1251, 0.0646, 0.7146], ["O", 0.6562, 0.942, 0.6823], ["O", 0.4946, 0.4779, 0.5672], ["O", 0.0324, 0.6677, 0.8232], ["O", 0.2347, 0.6589, 0.6691], ["O", 0.929, 0.3061, 0.3895], ["O", 0.6498, 0.8242, 0.8281], ["Ti", 0.1608, 0.4858, 0.7047], ["O", 0.801, 0.6796, 0.766], ["Ti", 0.1289, 0.7825, 0.3482], ["O", 0.12, 0.1463, 0.392], ["O", 0.4845, 0.8358, 0.7607], ["Ti", 0.6569, 0.134, 0.5726], ["Ti", 0.8649, 0.2969, 0.4804], ["O", 0.2098, 0.4364, 0.3797], ["O", 0.3168, 0.6794, 0.8706], ["Ti", 0.4375, 0.6855, 0.8167], ["Ti", 0.809, 0.8046, 0.8258], ["Ti", 0.6093, 0.7445, 0.4643], ["O", 0.6787, 0.1366, 0.3716], ["O", 0.0662, 0.3862, 0.4982], ["Ti", 0.26, 0.3302, 0.3091], ["O", 0.0891, 0.3224, 0.2837], ["O", 0.9831, 0.697, 0.7047], ["Ti", 0.8603, 0.6274, 0.4417], ["O", 0.2786, 0.0062, 0.7977], ["Ti", 0.0624, 0.3396, 0.5818], ["Ti", 0.3471, 0.9983, 0.5535], ["Ti", 0.1377, 0.5802, 0.8304], ["O", 0.8894, 0.4364, 0.3096], ["O", 0.525, 0.6302, 0.3935], ["O", 0.1641, 0.9423, 0.3938], ["O", 0.7136, 0.5042, 0.3769], ["Zr", 0.3769, 0.6564, 0.341], ["O", 0.4385, 0.6736, 0.4961], ["O", 0.2803, 0.9016, 0.2922], ["Ti", 0.9847, 0.931, 0.3689], ["O", 0.8172, 0.4192, 0.4457], ["O", 0.2685, 0.3954, 0.7096], ["O", 0.2566, 0.8842, 0.694], ["Ti", 0.7635, 0.3482, 0.3639], ["O", 0.1748, 0.626, 0.3239], ["Ti", 0.8782, 0.7936, 0.6902], ["O", 0.7194, 0.4543, 0.5833], ["Ti", 0.7117, 0.8776, 0.6135], ["Ti", 0.4306, 0.2935, 0.5354], ["O", 0.7173, 0.1417, 0.7648], ["O", 0.8693, 0.0019, 0.3438], ["O", 0.3773, 0.5011, 0.2871], ["O", 0.0107, 0.3671, 0.6552], ["O", 0.465, 0.2725, 0.7369], ["O", 0.6526, 0.9194, 0.4326], ["O", 0.8425, 0.9231, 0.7503], ["Ti", 0.6878, 0.9585, 0.7598], ["Ti", 0.369, 0.367, 0.7652], ["O", 0.7032, 0.224, 0.6496], ["O", 0.7956, 0.1594, 0.8736], ["Ti", 0.3249, 0.0728, 0.7072], ["Ti", 0.092, 0.0536, 0.6343], ["O", 0.5014, 0.3174, 0.4629], ["Ti", 0.4207, 0.5978, 0.5692], ["O", 0.0249, 0.417, 0.8659], ["Zr", 0.4291, 0.8568, 0.676], ["O", 0.0313, 0.8611, 0.6285], ["O", 0.768, 0.3779, 0.799], ["Ti", 0.8817, 0.2907, 0.817], ["Ti", 0.1118, 0.7379, 0.639], ["Ti", 0.8348, 0.4191, 0.6272], ["O", 0.6872, 0.7708, 0.5418], ["O", 0.0241, 0.6663, 0.409], ["O", 0.2433, 0.4847, 0.5889], ["O", 0.4631, 0.5307, 0.8053], ["O", 0.9987, 0.5727, 0.6054], ["O", 0.7416, 0.6944, 0.6389], ["O", 0.9795, 0.2106, 0.7798], ["O", 0.2741, 0.1088, 0.5163], ["O", 0.7365, 0.0224, 0.5722], ["O", 0.4854, 0.9785, 0.5995], ["Zr", 0.4132, 0.1238, 0.292], ["Zr", 0.295, 0.1466, 0.4268], ["O", 0.9963, 0.8095, 0.3156], ["O", 0.6786, 0.152, 0.4895], ["O", 0.7978, 0.6895, 0.8837], ["O", 0.3916, 0.3267, 0.3695], ["O", 0.7732, 0.4436, 0.6991], ["O", 0.9189, 0.145, 0.4604], ["Ti", 0.0524, 0.4279, 0.3298], ["O", 0.4341, 0.1035, 0.3802], ["O", 0.0178, 0.4763, 0.7576], ["O", 0.4027, 0.8317, 0.3857], ["O", 0.8878, 0.6715, 0.5187], ["O", 0.5141, 0.2021, 0.5628], ["Ti", 0.6488, 0.2521, 0.7268], ["O", 0.2696, 0.3154, 0.4778], ["O", 0.9821, 0.964, 0.8417], ["O", 0.6531, 0.586, 0.4735], ["Ti", 0.5487, 0.4715, 0.407], ["O", 0.8902, 0.9609, 0.6458], ["O", 0.2342, 0.2289, 0.81], ["O", 0.2175, 0.8264, 0.5743], ["O", 0.5068, 0.081, 0.2298], ["Ti", 0.5088, 0.9969, 0.4195], ["O", 0.2864, 0.0993, 0.6306], ["O", 0.498, 0.7366, 0.6237], ["O", 0.2688, 0.5878, 0.7737], ["O", 0.4657, 0.7842, 0.2743], ["O", 0.868, 0.8048, 0.42], ["O", 0.4005, 0.9705, 0.4826], ["O", 0.6164, 0.3005, 0.3035], ["O", 0.2859, 0.1959, 0.2712], ["O", 0.0863, 0.1907, 0.5888], ["Ti", 0.8066, 0.0768, 0.3955], ["Ti", 0.0511, 0.0993, 0.7856], ["Ti", 0.1236, 0.2999, 0.4406], ["O", 0.4919, 0.0707, 0.7089], ["H", 0.6663, 0.3473, 0.2684], ["H", 0.5807, 0.0586, 0.2333], ["H", 0.4848, 0.7504, 0.2388], ["H", 0.3331, 0.8609, 0.275], ["H", 0.27, 0.0725, 0.8231], ["H", 0.8509, 0.171, 0.9082], ["H", 0.8659, 0.6674, 0.8991], ["H", 0.2031, 0.9122, 0.8069]]}, "definitions": "The barrier for holes is the channel's valence edge less the insulator's, and that for electrons is the insulator's conduction edge less the channel's. By our own rule, the glass's valence edge passes over one filled level for every 20 anions, which in oxides usually puts it 0.2 to 0.7 eV under the highest, and with nitrogen can put it further. Its conduction edge passes over up to as many empty levels that are spread over fewer than ten atoms.", "run_times": ["r²SCAN and HSE06 on the channel in our DFT code, 2 runs (3 to 12 atoms): 8 to 30 s each on 16 vCPUs (AMD EPYC, Intel Xeon).", "melt, quench and vibrations of the glass with PET-MAD, 6 runs (102 atoms): 1,871 to 3,181 s each on 4 vCPUs (AMD EPYC).", "r²SCAN relaxation of the glass in our DFT code, 6 runs (102 atoms): 281 to 571 s each on 16 vCPUs (AMD EPYC, Intel Xeon).", "levels of the glass in our DFT code, once with HSE06 and twice with dielectric-dependent PBE0, 6 runs (102 atoms): 290 to 470 s each on 16 vCPUs (AMD EPYC, Intel Xeon).", "melt and quench of the film with PET-MAD, 16 runs (126 atoms): 878 to 4,429 s each on 4 vCPUs (AMD EPYC, Intel Xeon).", "relaxation of the sheet on the film with PET-MAD and D3, 16 runs (162 atoms): 410 to 1,611 s each on 4 vCPUs (AMD EPYC, Intel Xeon).", "r²SCAN+rVV10 relaxation of the stack in our DFT code, 15 runs (162 atoms): 62 to 128 s each on 16 vCPUs (AMD EPYC, Intel Xeon).", "r²SCAN+rVV10 relaxation of the stack in our DFT code, with no result as it stopped with an error, 2 runs: 146 to 153 s each on 16 vCPUs (AMD EPYC)."]}